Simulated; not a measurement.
{"formula": "Bi2O2Se", "space_group": "C2/c", "property": "band gap", "method": {"name": "HSE06, without phonons or spin–orbit coupling, but for the values that name the coupling", "program": "dft", "known_error": "In our tests on 56 compounds of Tl, Pb or Bi, HSE06 without spin–orbit coupling missed the measured gap by 0.5 eV on average, and was usually too wide."}, "notes": ["HSE06's band edges were sought on its k-mesh, at points where the ground state's bands lie at or near their edges, and where its own levels pointed to a narrower gap. So a place that symmetry doesn't fix is usually taken from those bands, and is only rough.", "The change that spin–orbit coupling makes to the gap is from HSE06 made self-consistent with it.", "In our tests on 16 gaps under 4 eV, HSE06 with the coupling was 0.2 eV narrower than measured on average, and it can be 1 eV narrower in an ionic crystal.", "Coordinates of k are in the reciprocal axes of the conventional cell."], "caution": "The crystal's structure or ground state is in some doubt; see the notes after the results.", "structure": {"cell": {"a": 9.985, "b": 6.789, "c": 6.963, "beta": 123.51}, "sites": [["Bi", "8f", 0.1355, 0.1845, 0.1679], ["O", "8f", 0.1146, 0.0965, 0.4808], ["Se", "4e", 0, 0.576, 0.25]], "relaxed_in": "r²SCAN+rVV10", "starting_structure": "a calculated one from the Alexandria database"}, "values": {"band_gap_eV": 1.61, "gap_type": "indirect", "valence_top_at": "near k = (0, 0.67, 0)", "conduction_bottom_at": "near k = (0.5, 0, 0.2)", "least_direct_gap_eV": 1.91, "least_direct_gap_at": "near k = (0.56, 0.08, 0.16)", "band_gap_with_spin_orbit_eV": 1.42, "least_direct_gap_with_spin_orbit_eV": 1.71}, "ground_state": {"method": "r²SCAN+rVV10", "program": "dft", "energy_above_hull_meV_per_atom": 127, "band_gap_eV": 1.27, "band_gap_with_spin_orbit_eV": 1.09, "magnetic_order": "none"}, "notes_on_the_results": {"notes": ["The remaining notes are on the crystal's structure and ground state.", "The crystal lies 127 meV per atom above another structure of this formula, one from the Materials Project in space group I4/mmm."]}, "run_times": {"this_property": ["HSE06 single point with band energies, 2 runs (10 atoms): 11 s (3×3×3 k-mesh, bands at 3 k-points) and 30 s (80 k-points, bands at 10 k-points) on 16 vCPUs (AMD EPYC).", "HSE06+SOC single point with band energies (10 atoms, 3×3×3 k-mesh, bands at 3 k-points): 94 s on 16 vCPUs (AMD EPYC).", "Together these used 36 vCPU-minutes."]}}